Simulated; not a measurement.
{"defect": "interstitial H", "place": "0.1 Å into the amorphous HfO₂ from interface 2, the lower (001) face of Si under HfO₂", "stack": "HfO₂ on Si(001)", "series": ["interstitial H in a stack of HfO₂ on Si(001), by its depth at interface 2, the lower (001) face of Si under HfO₂"], "model": "The clean cell has 237 atoms and is 10.9 × 10.9 Å in the plane. It repeats 17 Å of Si and 14 Å of amorphous HfO₂, with no vacuum. The cell is a periodic stack of 17 Å of Si(001), at its own r²SCAN lattice in the plane, and 14 Å of amorphous HfO₂, of about 10.0 g/cm³. The channel's two faces have 24 Si–O and 4 Si–H bonds, and 2 Si–Si between their own atoms. The film has just enough oxygen to close every shell. The learned potentials NEP89 and PET-MAD melted the film and cooled it over about 160 ps, with restraints that kept the faces' chosen bonds, the layers and a small dipole, and kept it from crystallising. It was chosen from several such quenches for a clean gap and a weak field in the channel, in r²SCAN. r²SCAN made and undid 24 defects in it, to let it settle, and relaxed its atoms and its period. A real interface has many local structures, and this is only one model.", "method": "Plane-wave PAW DFT in our DFT code, with waves that fade out about a cutoff of 510 eV and end at 561, the one k-point (¼, ¼, ¼) and 0.01 eV of Gaussian smearing. The meta-GGA r²SCAN and the screened hybrid HSE06 each relaxed all the atoms, at a fixed lattice. The learned potential PET-MAD, which knows no charge, relaxed 68 starts near this site and proposed 32 forms. Rough neutral single points, and then the relaxed states' orbitals, suggested which charges could be stable with the Fermi level between about -1.6 and 2.7 eV on HSE06's scale below. No charge past ±4 was tried, nor past ±2 in a cell that differs from the clean one only by an O atom or an added H. r²SCAN relaxed the likeliest forms, and some that were built by rule, with the charge +1, 0 or −1. In each charge that it held, it also relaxed any new form among the lowest two that another learned potential found from those forms and 32 or more distortions. That search had two rounds, whose starts and forms are counted together, repeats included. The second had more and other distortions, and handed up to twice as many forms to r²SCAN. HSE06 relaxed the lowest of them and further starts, with the charge +1, 0 or −1. Each charge's lowest state was then solved again, in every functional, with a free spin and a search for lower electronic states. A charge counts only if it stays at the defect. Its periodic images are removed by this study's own solution of Komsa and Pasquarello's model, with a Gaussian charge and a fitted dipole between layers of calculated permittivity, lined up at the far atoms. As a check, HSE06 relaxed each state again in a cell of twice the area, without that search. A layer's band edges are calculated apart, in the same functional on a k-mesh, and lined up by the potential at its inner atoms. They are the bulk material's, and lack a thin layer's confinement, though a monolayer's are those of the lone sheet. A crystal's have r²SCAN's shift from spin–orbit coupling, which nothing else has, and a glass's lie in the tails of its bands. No energy has vibrations or temperature.", "known_errors": "Against 10 measured levels of dangling bonds at Si and SiC under SiO₂, HSE06 was 0.58 eV off on average (28% of the gap). That failed our check, as it did no better between like cases than predicting no change. On Si its +1/0 levels were on average 0.31 eV too low (28%), and its 0/−1 levels 0.13 eV too high (12%). On SiC those of a C adatom over a second-layer C, which may not be the measured centre, were 2.01 eV too high (62%). Against 46 measured levels of main-group defects in bulk crystals, placed in the middle of such stacks' channels, HSE06 gave a value for 43, and was 0.13 eV off on average (7% of the gap). That missed our marks, but beat predicting no change between like cases. Against 24 measured levels of transition metals placed likewise, HSE06 was 0.18 eV off on average (13% of the gap). That passed our check. Against 9 measured levels in insulators, which are less surely assigned, HSE06 gave a value for 7, and was 0.54 eV off on average (8% of the insulator's calculated gap), mostly too low. That missed our marks, but beat predicting no change between like cases. Against 36 measured valence offsets at insulators, HSE06 was 0.73 eV off on average (36% of their size), mostly too low. That missed our marks, but beat predicting no change between like cases. HSE06's isotropic hyperfine couplings were a median of 22% from 9 measured ones. That missed our marks, but beat predicting no change between like cases. This stack's HSE06 barrier for holes from Si into amorphous HfO₂, as a mean over its interfaces, is 0.20 eV (8%) under the median of 6 laboratories' measurements, which span 0.6 eV. This stack's HSE06 barrier for electrons from the valence edge of Si into amorphous HfO₂, as a mean over its interfaces, is 0.07 eV (2%) under one laboratory's measurement. A 4×4 k-mesh moved r²SCAN's formation energies of seven defects by up to 0.03 eV (about 1%) in a stack on Si that is 12 Å wide, and a Si vacancy's by 0.18 eV (about 5%) in one of 11 Å. The search for forms had one round unless the method says two, and it can miss a lower one, above all in a glass. After one round, a harder search put some charge over 0.1 eV lower in r²SCAN in 18 of 70 random defects, by 0.55 eV on average (19% of those formation energies) and up to 1.3. After two, a third round did so in 8 of 50 others, by 0.47 eV on average (23% of those formation energies) and up to 1.0. A state with fewer than two unpaired electrons had our DFT code's light search for lower electronic states, and its standard one lowered none of 180 such states. In 139 defects, VASP's r²SCAN levels on the same structures differed by 0.02 eV on average (0.8% of the first layer's HSE06 gap).", "notes": ["In HSE06's charge 0 the defect's rebonding has left Si7 short of a bond, about 5 Å away and 0.7 Å into the Si from interface 2, the lower (001) face of Si under HfO₂. In charge 0 an unpaired electron is centred there. A carrier on such an atom counts as staying at the defect, but the place given and the model of the images don't follow it there. ", "The defect may have further levels in its own layer's wider gap, since a charge whose orbital lies in the bands of Si can't be kept on it here."], "conventions": "Edges, levels and orbitals count from each functional's own valence edge of Si, where that layer comes nearest to the defect. A formation energy has the Fermi level there, and exchanges atoms with H₂ molecules. Atoms keep their numbers in the clean stack. The near atoms' places count from the defect's centre, with z across the layers. Each is at its periodic image nearest that, so a bond may cross the cell's edge. An IAO charge is an atom's charge in our DFT code's intrinsic atomic orbitals. A distortion includes any shift of whole layers against each other, which so small a cell can exaggerate.", "band_edges_eV": {"HSE06": {"Si": {"valence": 0.0, "conduction": 1.13}, "amorphous HfO₂": {"valence": -2.87, "conduction": 2.69}}, "HISS": {"Si": {"valence": 0.0, "conduction": 1.41}, "amorphous HfO₂": {"valence": -3.23, "conduction": 3.13}}, "TASK": {"Si": {"valence": 0.0, "conduction": 1.0}, "amorphous HfO₂": {"valence": -2.61, "conduction": 2.71}}, "r²SCAN": {"Si": {"valence": 0.0, "conduction": 0.76}, "amorphous HfO₂": {"valence": -2.34, "conduction": 2.1}}, "G₀W₀ from HSE06, in the bulk crystal, on HSE06's scale, with no like correction to the defect's levels": {"known_error": "G₀W₀'s edges aren't shown to be better than the hybrids'. It has no vertex terms or vibrations, its gap of Si is 1.41 eV, or 26% over the 1.12 measured at room temperature, and a start from r²SCAN made seven crystals' gaps 6 to 15% narrower.", "Si": {"conduction": 0.86}}}, "lowest held charges as the Fermi level rises through the gap of Si": {"HSE06": ["+1", "−1"], "HISS": ["+1", "−1"], "r²SCAN": ["+1", "−1"]}, "charge_transition_levels": [{"charges": "+1/0", "against Si": {"in the gap": ["HSE06", "HISS", "TASK", "r²SCAN"]}, "in_HSE06": {"both_charges_can_be_the_lowest": false, "mass_weighted_distortion_angstrom_root_u": 10.7, "that without the shift of the whole Si against the rest": 8.5, "note": "The two charges differ in their bonds, so the distortion and any relaxation energy include that rebonding, which may have a barrier.", "from the edges of Si, eV": {"under_conduction": 0.42}, "from the edges of amorphous HfO₂, eV": {"over_valence": 3.57, "under_conduction": 1.98}, "at the fixed atoms of charge 0": {"vertical_level_eV": 0.07, "relaxation_energy_eV": 0.63}, "eV in a cell of twice the area": 0.68}}, {"charges": "+1/−1", "eV": {"HSE06": 0.43, "HISS": 0.65, "TASK": 0.13}, "against Si": {"in the gap": ["HSE06", "HISS", "TASK", "r²SCAN"]}, "in_HSE06": {"both_charges_can_be_the_lowest": true, "mass_weighted_distortion_angstrom_root_u": 12.7, "that without the shift of the whole Si against the rest": 10.5, "note": "The two charges differ in their bonds, so the distortion and any relaxation energy include that rebonding, which may have a barrier.", "from the edges of Si, eV": {"over_valence": 0.43}, "from the edges of amorphous HfO₂, eV": {"over_valence": 3.3, "under_conduction": 2.26}, "eV in a cell of twice the area": 0.41}}, {"charges": "0/−1", "against Si": {"in the gap": ["HSE06", "HISS", "TASK"], "under the valence edge": ["r²SCAN"]}, "in_HSE06": {"both_charges_can_be_the_lowest": false, "mass_weighted_distortion_angstrom_root_u": 7.4, "note": "The two charges differ in their bonds, so the distortion and any relaxation energy include that rebonding, which may have a barrier.", "from the edges of Si, eV": {"under_conduction": 0.97}, "from the edges of amorphous HfO₂, eV": {"over_valence": 3.02, "under_conduction": 2.53}, "eV in a cell of twice the area": 0.14}}], "charge_states": [{"charge": "+1", "in_HSE06": {"net_spin_moment_mu_B": 0, "atoms": [{"atom": "H238", "bonds_angstrom": {"Si9": 1.598, "Si1": 1.686}, "bond_angles_degrees": [144.0], "iao_charge": -0.15}, {"atom": "Si1", "bonds_angstrom": {"O119": 1.571, "O117": 1.603, "H238": 1.686, "Si16": 2.325}, "bond_angles_degrees": [101.3, 102.9, 103.7, 107.2, 117.9, 120.8], "iao_charge": 1.27, "iao_charge_in_the_clean_stack": 1.07}, {"atom": "Si9", "bonds_angstrom": {"H238": 1.598, "Si18": 2.357, "Si17": 2.367, "Si2": 2.374}, "bond_angles_degrees": [101.3, 103.1, 105.9, 109.8, 111.7, 122.7], "iao_charge": 0.11, "iao_charge_in_the_clean_stack": -0.18}, {"atom": "O123", "bonds_angstrom": {"Si5": 1.63, "Hf169": 2.062}, "bond_angles_degrees": [138.4], "iao_charge": -0.87, "iao_charge_in_the_clean_stack": -0.88}, {"atom": "Hf211", "bonds_angstrom": {"O181": 1.986, "O184": 1.991, "O131": 2.051, "O175": 2.057, "O202": 2.085}, "iao_charge": 1.54, "iao_charge_in_the_clean_stack": 1.56}], "new_bonds_angstrom": {"Si1–H238": 1.69, "Si9–H238": 1.6}, "broken_bonds_angstrom": {"Si1–Si9": 3.12, "O123–Hf211": 3.03}, "largest_move_of_a_host_atom_angstrom": {"within 5 Å": 0.39, "beyond": 0.24}, "included_correction_for_periodic_images_eV": 0.03, "near_atoms_angstrom": {"H124": [-1.24, 1.27, -0.65], "Si6": [-1.49, 1.65, 0.8], "H238": [2.3, -0.76, 0.9], "O119": [1.46, -1.95, -1.22], "Si1": [1.87, -2.27, 0.27], "Si13": [-2.39, -0.15, 1.98], "Si14": [0.33, 2.54, 1.97], "O152": [-1.7, -1.49, -2.53], "Si16": [0.29, -3.04, 1.8], "Si22": [-0.94, -1.53, 3.19], "O116": [-2.45, -2.79, 0.11], "Si9": [3.27, -0.02, 1.92], "Si17": [1.72, 1.16, 3.27], "Hf169": [-3.03, 0.1, -2.41], "Si5": [-3.52, -1.61], "O225": [-1.54, 0.66, -3.65], "O167": [1.15, -0.59, -3.82], "O118": [3.09, 2.64, 0.3], "O123": [-3.95, -0.8, -0.8], "O117": [3.29, -3.01], "Si2": [4.34, 1.61, 0.57], "O175": [3.64, -0.88, -3.12], "O131": [-4.19, -0.74, -3.74], "Si18": [4.48, -1.56, 3.25], "O181": [-4.19, -3.28, -2.26], "O202": [3.88, -3.56, -2.74], "Hf211": [5.31, -2.07, -3.02], "O184": [5.29, -2.5, -4.96]}}, "change of HSE06's formation energy in a cell of twice the area, eV": 0.03, "higher_forms_without_the_electronic_search": {"HSE06": [{"eV_higher": 0.11, "net_spin_moment_mu_B": 0, "new_bonds_angstrom": {"Si6–H238": 1.49}, "broken_bonds_angstrom": {"Si6–Si7": 3.98}}], "r²SCAN": [{"net_spin_moment_mu_B": 0, "new_bonds_angstrom": {"Si1–H238": 1.64, "Si16–H238": 1.58}, "broken_bonds_angstrom": {"Si1–Si16": 3.08}}, {"net_spin_moment_mu_B": 0, "new_bonds_angstrom": {"Si9–H238": 1.61, "Si17–H238": 1.66}, "broken_bonds_angstrom": {"Si9–Si17": 3.19}}, {"eV_higher": 0.45, "net_spin_moment_mu_B": 0, "new_bonds_angstrom": {"Si16–H238": 1.6, "Si22–H238": 1.66}, "broken_bonds_angstrom": {"Si16–Si22": 3.15, "O116–Hf153": 2.84, "O123–Hf211": 3.09}}, {"eV_higher": 0.56, "net_spin_moment_mu_B": 0, "new_bonds_angstrom": {"Si13–H238": 1.59, "Si22–H238": 1.63}, "broken_bonds_angstrom": {"Si13–Si22": 3.16}}]}}, {"charge": "0", "in_HSE06": {"net_spin_moment_mu_B": 1, "atoms": [{"atom": "H238", "bonds_angstrom": {"Si6": 1.494}, "iao_charge": -0.09}, {"atom": "Si7", "bonds_angstrom": {"O125": 1.604, "Si15": 2.292, "Si10": 2.338}, "bond_angles_degrees": [111.7, 114.7, 126.3], "iao_charge_in_the_clean_stack": 0.61}, {"atom": "Si6", "bonds_angstrom": {"H238": 1.494, "H124": 1.528, "Si13": 2.323, "Si14": 2.354}, "bond_angles_degrees": [101.0, 106.3, 107.1, 109.6, 111.3, 120.2], "iao_charge": 0.2, "iao_charge_in_the_clean_stack": 0.05}], "new_bonds_angstrom": {"Si6–H238": 1.49}, "broken_bonds_angstrom": {"Si6–Si7": 3.5}, "largest_move_of_a_host_atom_angstrom": {"within 5 Å": 0.9, "beyond": 0.09}, "hirshfeld_spins": {"Si7": 0.43, "Si10": 0.06}, "hyperfine_couplings_MHz": [{"atom": "Si7", "isotope": "Si-29", "isotropic": -246.9, "principal_values": [-352.3, -195.7, -192.9]}, {"atom": "Si20", "isotope": "Si-29", "isotropic": -39.9, "principal_values": [-48.3, -36.1, -35.4]}, {"atom": "Si10", "isotope": "Si-29", "isotropic": -33.5, "principal_values": [-39.0, -32.0, -29.4]}, {"atom": "H238", "isotope": "H-1", "isotropic": 35.4, "principal_values": [34.7, 34.7, 36.9]}], "localised_orbitals": [{"eV": 0.13, "spin": "up", "filling": 1.0, "share_on_the_near_atoms": 0.69, "largest_shares": {"Si7": 0.37, "O125": 0.06, "Si10": 0.06}}], "included_correction_for_periodic_images_eV": 0.0, "near_atoms_angstrom": {"H238": [0.0, 0.0, 0.0], "Si6": [-0.99, 0.97, 0.56], "H124": [-1.68, 1.46, -0.71], "O119": [1.6, -1.7, -1.13], "Si1": [2.01, -1.98, 0.4], "Si13": [-2.49, -0.26, 1.84], "Si14": [0.24, 2.47, 1.9], "O152": [-1.7, -1.49, -2.46], "Si16": [0.28, -2.96, 1.69], "Si9": [3.07, -0.24, 1.68], "Si22": [-1.05, -1.61, 3.13], "Si17": [1.67, 1.06, 3.14], "Hf169": [-2.99, 0.13, -2.37], "O116": [-2.57, -2.89, -0.07], "O118": [3.03, 2.57, 0.26], "O225": [-1.52, 0.66, -3.62], "O167": [1.2, -0.53, -3.79], "O125": [-3.18, 3.69, -0.79], "Si7": [-3.34, 3.55, 0.8], "Si10": [-5.12, 2.55, 1.93], "Si15": [-2.37, 5.31, 1.91]}}, "change of HSE06's formation energy in a cell of twice the area, eV": 0.01, "higher_forms_without_the_electronic_search": {"r²SCAN": [{"net_spin_moment_mu_B": 1, "new_bonds_angstrom": {"Si6–H238": 1.5, "H124–Hf169": 2.09}}, {"eV_higher": 0.5, "net_spin_moment_mu_B": 1, "new_bonds_angstrom": {"Si1–H238": 1.5}, "broken_bonds_angstrom": {"Si1–Si9": 3.12, "O123–Hf211": 3.01}}, {"eV_higher": 0.66, "net_spin_moment_mu_B": 1, "new_bonds_angstrom": {"Si16–H238": 1.58}}, {"eV_higher": 0.71, "net_spin_moment_mu_B": 1, "new_bonds_angstrom": {"Si13–H238": 1.69, "Si22–H238": 1.61}, "broken_bonds_angstrom": {"Si13–Si22": 3.29}}, {"eV_higher": 0.88, "net_spin_moment_mu_B": 1, "new_bonds_angstrom": {"Si16–H238": 1.5}, "broken_bonds_angstrom": {"Si1–Si16": 3.52}}, {"eV_higher": 1.05, "net_spin_moment_mu_B": 1, "new_bonds_angstrom": {"Si30–H238": 1.77, "Si38–H238": 1.8}}]}}, {"charge": "−1", "formation_energy_eV": {"HSE06": 1.11, "HISS": 1.31, "r²SCAN": 0.83}, "in_HSE06": {"net_spin_moment_mu_B": 0, "atoms": [{"atom": "H238", "bonds_angstrom": {"Si6": 1.494}, "iao_charge": -0.09}, {"atom": "Si6", "bonds_angstrom": {"H238": 1.494, "Si13": 2.335, "Si14": 2.374, "Si7": 2.412}, "bond_angles_degrees": [102.2, 103.0, 107.0, 109.3, 116.1, 117.9], "iao_charge": 0.12, "iao_charge_in_the_clean_stack": 0.05}, {"atom": "H124", "bonds_angstrom": {"Hf169": 1.914}, "iao_charge": -0.33, "iao_charge_in_the_clean_stack": -0.13}], "new_bonds_angstrom": {"Si6–H238": 1.49, "H124–Hf169": 1.91, "Hf179–O181": 2.55}, "broken_bonds_angstrom": {"Si6–H124": 2.1}, "largest_move_of_a_host_atom_angstrom": {"within 5 Å": 1.72, "beyond": 0.27}, "included_correction_for_periodic_images_eV": 0.02, "near_atoms_angstrom": {"H238": [-0.8, 1.29, -0.65], "Si6": [-1.48, 1.55, 0.66], "O119": [1.6, -1.67, -1.1], "Si1": [2.03, -1.98, 0.42], "Si13": [-2.45, -0.27, 1.76], "Si14": [0.29, 2.42, 1.98], "H124": [-3.05, 0.98, -0.61], "O152": [-1.76, -1.5, -2.44], "Si16": [0.3, -3.01, 1.67], "Si9": [3.12, -0.26, 1.69], "Si22": [-1.0, -1.61, 3.09], "Si17": [1.75, 1.03, 3.16], "Hf169": [-3.0, -2.33], "O225": [-1.51, 0.67, -3.58], "O116": [-2.62, -2.97, -0.08], "O167": [1.17, -0.5, -3.77], "O118": [3.06, 2.54, 0.31], "Si7": [-3.1, 3.33, 0.68]}}, "change of HSE06's formation energy in a cell of twice the area, eV": -0.01, "higher_forms_without_the_electronic_search": {"r²SCAN": [{"eV_higher": 1.0, "net_spin_moment_mu_B": 0, "new_bonds_angstrom": {"Si16–H238": 1.58, "Hf179–O181": 2.51}, "broken_bonds_angstrom": {"Si16–Si19": 2.88}}, {"eV_higher": 1.04, "net_spin_moment_mu_B": 0, "new_bonds_angstrom": {"Si1–H238": 1.58}}, {"eV_higher": 1.09, "net_spin_moment_mu_B": 0, "new_bonds_angstrom": {"Si22–H238": 1.59}}, {"eV_higher": 1.24, "net_spin_moment_mu_B": 0, "new_bonds_angstrom": {"Si1–Hf211": 2.95, "Si16–H238": 1.49}, "broken_bonds_angstrom": {"Si1–Si16": 3.81}}, {"eV_higher": 1.34, "net_spin_moment_mu_B": 0, "new_bonds_angstrom": {"Si30–H238": 1.71}}, {"eV_higher": 1.62, "net_spin_moment_mu_B": 0, "new_bonds_angstrom": {"Si22–H238": 1.51, "Hf179–O181": 2.43}, "broken_bonds_angstrom": {"Si13–Si22": 3.67}}, {"eV_higher": 1.77, "net_spin_moment_mu_B": 0, "new_bonds_angstrom": {"Si22–H238": 1.51}, "broken_bonds_angstrom": {"Si16–Si22": 3.73}}]}}], "agreement_of_the_functionals": {"formation_energies_of_one_sign": "2 of 3"}, "run_times": ["r²SCAN relaxation in our DFT code, 38 runs (237 to 238 atoms): 120 to 2,035 s each on 16 vCPUs (AMD EPYC, AMD EPYC 9755, Intel Xeon, Intel Xeon 6975P-C).", "search of the defect's forms with the learned potential PET-MAD, 2 runs (238 atoms): 339 to 576 s each on 16 vCPUs (AMD EPYC, Intel Xeon).", "r²SCAN single point with a search for lower states in our DFT code, 6 runs (237 to 238 atoms): 243 to 815 s each on 16 vCPUs (AMD EPYC, Intel Xeon, Intel Xeon 6975P-C).", "r²SCAN rough single points on the proposed forms in our DFT code, 8 runs (238 atoms): 132 to 255 s each on 16 vCPUs (AMD EPYC, Intel Xeon).", "relaxations with a learned potential, and not DFT, 6 runs (238 atoms): 6 to 13 s each on one shared H100.", "HSE06 relaxation in our DFT code, 4 runs (237 to 238 atoms): 712 to 875 s each on 16 vCPUs (AMD EPYC, Intel Xeon).", "HSE06 single point with a search for lower states in our DFT code, 5 runs (237 to 238 atoms): 1,163 to 1,586 s each on 32 vCPUs (AMD EPYC).", "HSE06 relaxation in our DFT code (238 atoms): 864 s on 32 vCPUs (AMD EPYC).", "HISS single point with a search for lower states in our DFT code, 4 runs (237 to 238 atoms): 1,365 to 1,475 s each on 32 vCPUs (AMD EPYC).", "TASK single point with a search for lower states in our DFT code, 4 runs (237 to 238 atoms): 240 to 550 s each on 16 vCPUs (AMD EPYC, Intel Xeon).", "HSE06 relaxation in our DFT code (474 atoms): 61 s on one H200.", "HSE06 relaxation in our DFT code, 3 runs (475 atoms): 66 to 117 s each on one H100."]}